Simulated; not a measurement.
{"formula": "BiCuO2", "space_group": "R-3m", "property": "relaxed structure and formation energy", "method": {"name": "r²SCAN", "program": "dft", "known_error": "On oxides and halides in our tests, it missed measured formation enthalpies by 0.07 eV per atom and volumes by 1% on average. Its competing phases and elements may have used any of our builds. Put on one zero, their energies agreed within 0.13 meV per atom in nine of ten, but about one magnetic run in fifty ended in another state."}, "notes": ["A learned potential took the relaxation's first steps, and DFT finished it. No distortion of lower symmetry was looked for, except any that an order of spins or orbitals brings, so the crystal may be unstable against one.", "The values with spin–orbit coupling rest on a further run, with no atom moved. All the others leave it out. In our tests on four compounds of Pb, formation energies lay 0.12 eV per atom below measured enthalpies on average without the coupling, and 0.03 below with it.", "The hull is built from a list of measured and predicted phases of these elements, in the same method. Most of those were relaxed by a learned potential and then loosely by DFT, which in a few left the potential's cell as it was.", "In our tests the cohesive energies of 22 transition metals missed by 0.4 eV per atom on average, and a compound carries its elements' errors in proportion.", "Without spin–orbit coupling, which lowers free atoms of Tl, Pb, Bi and Po, the cohesive energy is too high.", "The formation energy is relative to rhombohedral Bi, fcc Cu and O₂ molecules.", "r²SCAN binds monovalent Cu in oxides too weakly against divalent Cu and the metal, by about 0.1 eV for each Cu atom in our test against measurement. So it makes Cu₂O unstable against CuO and Cu, though the real one is stable.", "r²SCAN puts Cu's and Ag's filled d levels too high, so such a compound's gap is typically 0.8 to 1.5 eV too narrow, and can close.", "With spin–orbit coupling a gap in r²SCAN is usually too narrow, so it needn't be nearer the real one than the gap without."], "values": {"formation_energy_eV_per_atom": -0.876, "energy_above_hull_meV_per_atom": 141, "cohesive_energy_eV_per_atom": 3.84, "band_gap_eV": 0.73, "gap_is_direct": false, "least_direct_gap_eV": 1.54, "density_g_per_cm3": 7.35, "volume_Å3_per_atom": 17.2, "magnetic_order": "none", "formation_energy_with_spin_orbit_eV_per_atom": -0.753, "band_gap_with_spin_orbit_eV": 0.37, "least_direct_gap_with_spin_orbit_eV": 1.16, "dimensions_of_bonding": 3, "is_polar": false, "nearest_neighbours_Å": {"Cu–O": 1.8, "Bi–O": 2.4}, "neighbours": {"Bi": "6 O at 2.40 Å [BiO₆ octahedron, angles 78 to 102°]", "Cu": "2 O at 1.80 Å (180° apart)", "O": "1 Cu at 1.80 Å and 3 Bi at 2.40 Å"}, "shortest_distances_of_other_pairs_Å": {"Bi–Cu": 3.59, "Bi–Bi": 3.72, "Cu–Cu": 3.72}, "lowest_mixture_of_other_formulas": [{"formula": "Bi2CuO4", "space_group": "P4/ncc", "share_of_atoms": 0.875, "formation_energy_eV_per_atom": -1.162, "structure_is_from": "the Materials Project"}, {"formula": "Cu", "share_of_atoms": 0.125}], "energy_above_that_mixture_meV_per_atom": 141}, "structure": {"cell": {"a": 3.719, "c": 17.231}, "sites": [["Bi", "3a", 0, 0, 0], ["Cu", "3b", 0, 0, 0.5], ["O", "6c", 0, 0, 0.3955]], "relaxed_in": "r²SCAN", "before_relaxation": {"source": "a calculated one from the Alexandria database", "space_group": "R-3m", "cell": {"a": 3.738, "c": 17.478}, "sites": [["Bi", "3a", 0, 0, 0], ["Cu", "3b", 0, 0, 0.5], ["O", "6c", 0, 0, 0.3957]]}}, "notes_on_the_results": {"notes": ["Through its 6 O, Bi shares edges with 6 Bi. That count leaves out Cu.", "Another structure of this formula, one from the Materials Project in space group P2_1/m, lies 92 meV per atom below the crystal. That structure has a formation energy of −0.968 eV per atom and 16.1 Å³ per atom, and is listed with 8 atoms in its primitive cell. On its own mesh of k-points, that structure's gap is 1.2 eV in r²SCAN.", "No lower state came from starting with parallel or opposed spins.", "The band gap is indirect, from the zone-boundary point k = (0, 0.5, 1) to Γ. The least direct gap lies at Γ. Here k is in the reciprocal axes of the conventional cell."]}, "run_times": {"relaxation_and_ground_state": ["The learned potential PET-MAD, first guess at the structure, which DFT may not use (4 atoms): 10 s on 4 vCPUs (Intel Xeon).", "r²SCAN single point, 7 runs: from 3 s (4 atoms, 196 k-points) to 11 s (8 atoms, 100 k-points, spin-polarised, light settings) on 4 vCPUs (Intel Xeon), summing to 46 s.", "r²SCAN relaxation (4 atoms, 256 k-points, 5 steps): 10 s on 4 vCPUs (Intel Xeon).", "r²SCAN single point with band energies, 2 runs (4 atoms, 338 k-points): 7 s (bands at 169 k-points) and 7 s (bands at 16 k-points) on 4 vCPUs (Intel Xeon).", "r²SCAN+SOC single point with band energies, 2 runs (4 atoms, 196 k-points): 6 s (bands at 10 k-points) and 10 s (with a search for the band edges over many further k-points) on 4 vCPUs (Intel Xeon).", "Together these used 6.4 vCPU-minutes."]}}